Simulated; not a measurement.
{"formula": "InSbS2", "space_group": "R-3m", "property": "surface energy and work function", "of": {"face": "(0 0 0 1)", "termination": "half a plane of In, with S at 1.47 Å beneath it as cut"}, "method": {"name": "r²SCAN+rVV10 on a slab", "program": "dft"}, "notes": ["The cut leaves half of one plane on each side, and a face that ends in a whole plane can have very different values.", "The cut breaks 25.3 In–S (2.60 Å) bonds per nm², for the two new faces together.", "The slab is bare and stoichiometric. A learned potential (PET-OMat) chose its cut and starting positions, from which r²SCAN+rVV10 relaxed it, with its middle held.", "The values leave out spin–orbit coupling."], "caution": "Some of these results are doubtful; see the notes after them.", "structure": {"cell": {"a": 3.701, "c": 24.877}, "sites": [["In", "3a", 0, 0, 0], ["Sb", "3b", 0, 0, 0.5], ["S", "6c", 0, 0, 0.3926]], "relaxed_in": "r²SCAN+rVV10", "starting_structure": "a calculated one from the Alexandria database", "slab": {"atoms": 16, "thickness_A": 16.6, "surface_cell": {"a": 3.7, "b": 6.41, "gamma": 90.0}}}, "values": {"surface_energy_J_per_m2": null, "work_function_eV": null}, "ground_state": {"method": "r²SCAN+rVV10", "program": "dft", "energy_above_hull_meV_per_atom": 107, "magnetic_order": "none"}, "notes_on_the_results": {"notes": ["More than 3.5 Å below the face, neighbouring atoms move 0.9 Å against each other as the slab relaxes, so it may no longer be a piece of this crystal. So its figures are unreliable, and none is given as a value."], "on_the_method": {"known_error": "None applies, since it gives no value."}}, "run_times": {"this_property": ["The learned potential PET-OMat, first guess at the structure, which DFT may not use (4 atoms): 10 s on 4 vCPUs (AMD EPYC).", "The learned potential PET-OMat, screening and relaxations of candidate slabs, 2 runs (at most 112 atoms): 42 s (1 face) and 3.1 min (12 faces) on 16 vCPUs (AMD EPYC).", "r²SCAN+rVV10 relaxation in a fixed cell, 2 runs (cell with vacuum): 9 s (8 atoms, 100 k-points, 5 steps) and 30 s (16 atoms, 60 k-points, 9 steps) on 16 vCPUs (AMD EPYC).", "r²SCAN+rVV10 single point, 2 runs: 19 s (8 atoms, 225 k-points, cell with vacuum) and 32 s (4 atoms, 1,800 k-points) on 4 vCPUs (AMD EPYC).", "r²SCAN+rVV10 single point, 2 runs: 19 s (16 atoms, 135 k-points, cell with vacuum) and 31 s (8 atoms, 1,080 k-points) on 16 vCPUs (AMD EPYC).", "Together these used 88 vCPU-minutes.", "These runs were for 2 cuts of its faces together."]}}